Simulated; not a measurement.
{"material": "YScO₃/LaAl₀.₅Sc₀.₅O₃ on YScO₃(001)", "family": "junctions of perovskite oxides", "design": {"substrate": "YScO3", "face": "001", "first": "YScO3", "second": "LaAl0.5Sc0.5O3"}, "junction": "YScO₃/LaAl₀.₅Sc₀.₅O₃ on YScO₃(001)", "structure": "perovskite", "substrate": "YScO₃", "face": "(001)", "method": {"program": "dft", "version": "0.2.0 for most permittivities and relaxations of superlattices", "settings": "PAW at 520 eV. Each layer is relaxed in r²SCAN as a strained bulk crystal. Its band edges are those of a dielectric-dependent hybrid, which is PBE0 with its share of exact exchange set once to the inverse of the layer's electronic permittivity in r²SCAN. r²SCAN adds the shifts from a finer k-mesh and from spin–orbit coupling. The potentials at the atoms of an r²SCAN superlattice line up the two layers, whose middles are held while the interfaces relax, and the barriers are the mean of its two interfaces'."}, "check_against_measurements": {"summary": "The barrier for holes was compared with five measured junctions (Schafranek et al., 2011; Treske et al., 2015; Baniecki et al., 2017; Kim et al., 2019; Hoffmann et al., 2026), which are too few for a verdict. Two of the five are photoemission values that their authors think 0.3 and 0.4 eV too small, and two more junctions were left out since laboratories disagree. Its mean error was 0.58 eV in a value, more than the measured values' mean size of 0.34 eV, and 0.43 eV in a change between two junctions, which beats predicting no change (0.73 eV) only through one of the five. Two barriers calculated as 1.1 eV were measured as 0.16 and 0.30 eV, and one calculated as −0.54 eV as 0.15 eV. HSE06, which hadn't been chosen beforehand, did better on the same five, with 0.37 eV in a value and 0.16 eV in a change. The barrier for electrons did worse than predicting no change, with a mean error of 1.2 eV on six junctions, whose values were derived from valence offsets and gaps, or from tunnelling fits that their authors call underestimates (Kim et al., 2017 and 2019; Cho et al., 2021). Alloys and the gaps are unchecked.", "properties": {"barrier for holes": {"bar": "missed, with too few cases, an error in a change of 0.43 eV, against a bar of 0.35 and 0.73 for predicting no change, and an error in a value of 0.58 eV, against a bar of 0.17", "least_change_taken_as_resolved": "0.75 eV"}}, "failed": {"barrier for electrons": "an error in a change of 0.83 eV, against a bar of 0.13 and 0.27 for predicting no change"}}, "warnings": "An alloy is one small ordered cell, the interfaces are undoped, and the atoms don't vibrate. Whether a layer could be grown, or would relax its strain, separate or take another structure, is untested. Each bulk layer keeps a centre of inversion, so a ferroelectric is calculated unpolarised. The superlattice's free planes can polarise. In five junctions with a titanate, barring their moves in the plane changed the r²SCAN line-up by up to 0.05 eV. Relaxed in the DFT code's r²SCAN, eleven alloys' lattice constants lay from 0.1% below to 0.8% above the interpolated ones, so an alloy's strains can be out by that much. Two B cations in equal amounts are in rock-salt order, whose gap may be far from a random alloy's. The layers share an AO plane at one interface and a BO₂ plane at the other, and the barriers are the mean of the two. Those planes leave no charge even where the cations' valences differ, so any electron gas is left out.", "definitions": "The barrier for electrons is the second layer's conduction edge less the first's, and that for holes is the first's valence edge less the second's. Of the four methods, the last is the result, and the only one that the check against measurements speaks of. The substrate only sets the lattice in the plane. Strain is positive under tension, against a lattice that in an alloy is interpolated linearly between calculated ones.", "barriers_from_the_first_layer_into_the_second_eV": {"r²SCAN": {"electrons": -0.175, "holes": 0.061}, "HSE06": {"electrons": -0.405, "holes": 0.095}, "dielectric-dependent hybrid": {"electrons": -0.419, "holes": 0.035}, "that hybrid with spin–orbit coupling": {"electrons": -0.41, "holes": 0.035}}, "calculated_alignment": "between straddling and staggered, as one barrier is under 0.1 eV", "layers": [{"material": "YScO₃", "is_an_ordered_model_of_an_alloy": false, "strains_along_the_cell_vectors_in_the_plane_percent": [0.0, 0.0], "principal_strains_in_the_plane_percent": [0.0, 0.0], "strain_along_the_growth_percent": 0.3, "mean_bonds_A": {"Sc–O": 2.1}, "mean_B_O_B_angles_degrees": {"in the plane": 141.5, "across the plane": 136.8}, "electronic_permittivity_r2scan": 4.35, "share_of_exact_exchange": 0.23, "orbitals_of_the_edges_r2scan": {"valence": {"O 2p": 0.987, "Y 4d": 0.008}, "conduction": {"O 2p": 0.058, "Sc 3d": 0.831, "Y 4d": 0.11}}, "gap_eV": {"r²SCAN": 4.918, "HSE06": 6.171, "dielectric-dependent hybrid": 6.722, "that hybrid with spin–orbit coupling": 6.718}, "structure_before_relaxing_A": {"symbols": ["O", "O", "O", "O", "O", "O", "O", "O", "O", "O", "O", "O", "Sc", "Sc", "Sc", "Sc", "Y", "Y", "Y", "Y"], "cell": [[5.574, 0.0, 0.0], [0.0, 5.574, 0.0], [0.0, 0.0, 7.883]], "positions": [[1.25415, 1.53285, -0.197071], [4.04115, 1.25415, 0.197071], [1.53285, 4.31985, -0.197071], [4.31985, 4.04115, 0.197071], [0.278706, 0.0, 1.97075], [2.508294, 2.787, 1.97075], [1.25415, 1.53285, 4.138571], [4.04115, 1.25415, 3.744429], [1.53285, 4.31985, 4.138571], [4.31985, 4.04115, 3.744429], [-0.278706, 0.0, 5.91225], [3.065706, 2.787, 5.91225], [0.0, 0.0, 0.0], [2.787, 2.787, 0.0], [0.0, 0.0, 3.9415], [2.787, 2.787, 3.9415], [2.787, 0.0, 1.97075], [0.0, 2.787, 1.97075], [2.787, 0.0, 5.91225], [0.0, 2.787, 5.91225]]}, "structure_after_relaxing_A": {"symbols": ["O", "O", "O", "O", "O", "O", "O", "O", "O", "O", "O", "O", "Sc", "Sc", "Sc", "Sc", "Y", "Y", "Y", "Y"], "cell": [[5.574, 0.0, 0.0], [0.0, 5.574, 0.0], [0.0, 0.0, 7.906434]], "positions": [[1.086881, 1.703846, 7.373355], [3.873881, 1.083154, 0.53308], [1.700119, 4.490846, 7.373355], [4.487119, 3.870154, 0.53308], [0.717522, 0.310074, 1.976609], [2.069478, 3.097074, 1.976609], [1.086881, 1.703846, 4.486297], [3.873881, 1.083154, 3.420137], [1.700119, 4.490846, 4.486297], [4.487119, 3.870154, 3.420137], [4.856478, -0.310074, 5.929826], [3.504522, 2.476926, 5.929826], [0.0, 0.0, 0.0], [2.787, 2.787, 0.0], [-0.0, 0.0, 3.953217], [2.787, 2.787, 3.953217], [2.878202, -0.311174, 1.976609], [-0.091202, 2.475826, 1.976609], [2.695798, 0.311174, 5.929826], [0.091202, 3.098174, 5.929826]]}}, {"material": "LaAl₀.₅Sc₀.₅O₃", "is_an_ordered_model_of_an_alloy": true, "strains_along_the_cell_vectors_in_the_plane_percent": [0.47, 0.47], "principal_strains_in_the_plane_percent": [0.47, 0.47], "strain_along_the_growth_percent": -0.31, "mean_bonds_A": {"Al–O": 1.924, "Sc–O": 2.085}, "mean_B_O_B_angles_degrees": {"in the plane": 158.5, "across the plane": 155.7}, "electronic_permittivity_r2scan": 4.54, "share_of_exact_exchange": 0.22, "orbitals_of_the_edges_r2scan": {"valence": {"O 2p": 0.953, "La 5p": 0.021, "La 5d": 0.02}, "conduction": {"O 2p": 0.03, "Sc 3d": 0.365, "La 5d": 0.073, "La 4f": 0.528}}, "gap_eV": {"r²SCAN": 4.804, "HSE06": 5.861, "dielectric-dependent hybrid": 6.338, "that hybrid with spin–orbit coupling": 6.343}, "structure_before_relaxing_A": {"symbols": ["O", "O", "O", "O", "O", "O", "O", "O", "O", "O", "O", "O", "Al", "Sc", "Sc", "Al", "La", "La", "La", "La"], "cell": [[5.574, 0.0, 0.0], [0.0, 5.574, 0.0], [0.0, 0.0, 7.824021]], "positions": [[1.25415, 1.53285, -0.195602], [4.04115, 1.25415, 0.195602], [1.53285, 4.31985, -0.195602], [4.31985, 4.04115, 0.195602], [0.278698, 0.0, 1.956005], [2.508302, 2.787, 1.956005], [1.25415, 1.53285, 4.107612], [4.04115, 1.25415, 3.716408], [1.53285, 4.31985, 4.107612], [4.31985, 4.04115, 3.716408], [-0.278698, 0.0, 5.868016], [3.065698, 2.787, 5.868016], [0.0, 0.0, 0.0], [2.787, 2.787, 0.0], [0.0, 0.0, 3.91201], [2.787, 2.787, 3.91201], [2.787, 0.0, 1.956005], [0.0, 2.787, 1.956005], [2.787, 0.0, 5.868016], [0.0, 2.787, 5.868016]]}, "structure_after_relaxing_A": {"symbols": ["O", "O", "O", "O", "O", "O", "O", "O", "O", "O", "O", "O", "Al", "Sc", "Sc", "Al", "La", "La", "La", "La"], "cell": [[5.574, 0.0, 0.0], [0.0, 5.574, 0.0], [0.030921, 0.0, 7.821806]], "positions": [[1.213242, 1.493482, 7.510489], [4.098225, 1.190824, 0.307422], [1.506696, 4.383176, 7.514383], [4.391679, 4.080518, 0.311316], [0.422244, 0.069816, 1.871125], [2.380216, 2.856816, 2.039778], [1.326686, 1.596176, 4.218325], [3.984781, 1.293518, 3.599587], [1.62014, 4.280482, 4.222219], [4.278235, 3.977824, 3.60348], [5.182677, -0.069816, 5.950681], [3.224705, 2.717184, 5.782028], [0.0, -0.0, -0.0], [2.787, 2.787, -0.0], [0.01546, -0.0, 3.910903], [2.80246, 2.787, 3.910903], [2.828554, -0.131509, 1.961378], [-0.026094, 2.655491, 1.949525], [2.776367, 0.131509, 5.860428], [0.057015, 2.918509, 5.872281]]}}], "superlattice": {"thicknesses_A": {"LaAl₀.₅Sc₀.₅O₃": 21.5, "YScO₃": 25.7}, "atoms_held": [1, 3, 6, 8, 11, 14, 17, 20, 23, 26, 29, 31, 34, 36, 39, 42, 45, 48, 51, 53, 56, 59, 63, 66, 70, 73, 76, 79, 82, 85, 89, 92, 95, 98, 102, 105, 108, 111, 115, 118], "structure_before_relaxing_A": {"symbols": ["O", "O", "O", "O", "O", "O", "O", "O", "O", "O", "O", "O", "O", "O", "O", "O", "O", "O", "O", "O", "O", "O", "O", "O", "O", "O", "O", "O", "O", "O", "O", "O", "O", "Al", "Al", "Al", "Sc", "Sc", "Sc", "Sc", "Sc", "Al", "Al", "Al", "La", "La", "La", "La", "La", "La", "La", "La", "La", "La", "La", "O", "O", "O", "O", "O", "O", "O", "O", "O", "O", "O", "O", "O", "O", "O", "O", "O", "O", "O", "O", "O", "O", "O", "O", "O", "O", "O", "O", "O", "O", "O", "O", "O", "O", "O", "O", "O", "O", "O", "Sc", "Sc", "Sc", "Sc", "Sc", "Sc", "Sc", "Sc", "Sc", "Sc", "Sc", "Sc", "Sc", "Y", "Y", "Y", "Y", "Y", "Y", "Y", "Y", "Y", "Y", "Y", "Y", "Y"], "cell": [[5.574, 0.0, 0.0], [0.0, 5.574, 0.0], [0.085033, 0.0, 47.205877]], "positions": [[1.267354, 1.493482, 46.89456], [1.213242, 1.493482, 7.510489], [1.244163, 1.493482, 15.332295], [4.129146, 1.190824, 8.129228], [4.160067, 1.190824, 15.951034], [1.560808, 4.383176, 46.898454], [1.506696, 4.383176, 7.514383], [1.537617, 4.383176, 15.336189], [4.4226, 4.080518, 8.133122], [4.453521, 4.080518, 15.954928], [0.422244, 0.069816, 1.871125], [0.453165, 0.069816, 9.692931], [0.484086, 0.069816, 17.514737], [2.380216, 2.856816, 2.039778], [2.411137, 2.856816, 9.861584], [2.442058, 2.856816, 17.68339], [1.326686, 1.596176, 4.218325], [1.357607, 1.596176, 12.040131], [1.388528, 1.596176, 19.861937], [3.984781, 1.293518, 3.599587], [4.015702, 1.293518, 11.421393], [4.046623, 1.293518, 19.243199], [1.62014, 4.280482, 4.222219], [1.651061, 4.280482, 12.044025], [1.681982, 4.280482, 19.865831], [4.278235, 3.977824, 3.60348], [4.309156, 3.977824, 11.425286], [4.340077, 3.977824, 19.247092], [5.182677, 5.504184, 5.950681], [5.213598, 5.504184, 13.772487], [3.224705, 2.717184, 5.782028], [3.255626, 2.717184, 13.603834], [3.286547, 2.717184, 21.42564], [0.0, -0.0, 0.0], [0.030921, -0.0, 7.821806], [0.061842, -0.0, 15.643612], [2.817921, 2.787, 7.821806], [2.848842, 2.787, 15.643612], [0.01546, -0.0, 3.910903], [0.046381, -0.0, 11.732709], [0.077302, -0.0, 19.554515], [2.80246, 2.787, 3.910903], [2.833381, 2.787, 11.732709], [2.864302, 2.787, 19.554515], [2.828554, 5.442491, 1.961378], [2.859475, 5.442491, 9.783184], [2.890396, 5.442491, 17.60499], [5.547906, 2.655491, 1.949525], [5.578827, 2.655491, 9.771331], [0.035748, 2.655491, 17.593137], [2.776367, 0.131509, 5.860428], [2.807288, 0.131509, 13.682234], [0.057015, 2.918509, 5.872281], [0.087936, 2.918509, 13.694087], [0.118857, 2.918509, 21.515893], [1.171914, 1.703846, 22.953496], [1.171914, 1.703846, 30.85993], [1.171914, 1.703846, 38.766364], [3.958914, 1.083154, 24.019655], [3.958914, 1.083154, 31.926089], [3.958914, 1.083154, 39.832523], [3.873881, 1.083154, 0.53308], [1.785152, 4.490846, 22.953496], [1.785152, 4.490846, 30.85993], [1.785152, 4.490846, 38.766364], [4.572152, 3.870154, 24.019655], [4.572152, 3.870154, 31.926089], [4.572152, 3.870154, 39.832523], [4.487119, 3.870154, 0.53308], [0.802555, 0.310074, 25.463184], [0.802555, 0.310074, 33.369618], [0.802555, 0.310074, 41.276052], [2.154511, 3.097074, 25.463184], [2.154511, 3.097074, 33.369618], [2.154511, 3.097074, 41.276052], [1.171914, 1.703846, 27.972872], [1.171914, 1.703846, 35.879306], [1.171914, 1.703846, 43.78574], [3.958914, 1.083154, 26.906712], [3.958914, 1.083154, 34.813146], [3.958914, 1.083154, 42.71958], [1.785152, 4.490846, 27.972872], [1.785152, 4.490846, 35.879306], [1.785152, 4.490846, 43.78574], [4.572152, 3.870154, 26.906712], [4.572152, 3.870154, 34.813146], [4.572152, 3.870154, 42.71958], [4.941511, 5.263926, 21.509967], [4.941511, 5.263926, 29.416401], [4.941511, 5.263926, 37.322835], [4.941511, 5.263926, 45.229269], [3.589555, 2.476926, 29.416401], [3.589555, 2.476926, 37.322835], [3.589555, 2.476926, 45.229269], [0.085033, -0.0, 23.486575], [0.085033, -0.0, 31.393009], [0.085033, -0.0, 39.299443], [2.872033, 2.787, 23.486575], [2.872033, 2.787, 31.393009], [2.872033, 2.787, 39.299443], [2.787, 2.787, -0.0], [0.085033, -0.0, 27.439792], [0.085033, -0.0, 35.346226], [0.085033, -0.0, 43.25266], [2.872033, 2.787, 27.439792], [2.872033, 2.787, 35.346226], [2.872033, 2.787, 43.25266], [2.963235, 5.262826, 25.463184], [2.963235, 5.262826, 33.369618], [2.963235, 5.262826, 41.276052], [5.567831, 2.475826, 25.463184], [5.567831, 2.475826, 33.369618], [5.567831, 2.475826, 41.276052], [2.780831, 0.311174, 21.509967], [2.780831, 0.311174, 29.416401], [2.780831, 0.311174, 37.322835], [2.780831, 0.311174, 45.229269], [0.176235, 3.098174, 29.416401], [0.176235, 3.098174, 37.322835], [0.176235, 3.098174, 45.229269]]}, "structure_after_relaxing_A": {"symbols": ["O", "O", "O", "O", "O", "O", "O", "O", "O", "O", "O", "O", "O", "O", "O", "O", "O", "O", "O", "O", "O", "O", "O", "O", "O", "O", "O", "O", "O", "O", "O", "O", "O", "Al", "Al", "Al", "Sc", "Sc", "Sc", "Sc", "Sc", "Al", "Al", "Al", "La", "La", "La", "La", "La", "La", "La", "La", "La", "La", "La", "O", "O", "O", "O", "O", "O", "O", "O", "O", "O", "O", "O", "O", "O", "O", "O", "O", "O", "O", "O", "O", "O", "O", "O", "O", "O", "O", "O", "O", "O", "O", "O", "O", "O", "O", "O", "O", "O", "O", "Sc", "Sc", "Sc", "Sc", "Sc", "Sc", "Sc", "Sc", "Sc", "Sc", "Sc", "Sc", "Sc", "Y", "Y", "Y", "Y", "Y", "Y", "Y", "Y", "Y", "Y", "Y", "Y", "Y"], "cell": [[5.574, 0.0, 0.0], [0.0, 5.574, 0.0], [0.085033, 0.0, 47.205877]], "positions": [[1.168172, 1.583112, 46.767196], [1.213242, 1.493482, 7.510489], [1.24987, 1.484097, 15.333917], [4.129146, 1.190824, 8.129228], [4.162145, 1.191881, 15.945682], [1.635411, 4.471721, 46.771938], [1.506696, 4.383176, 7.514383], [1.528416, 4.370865, 15.328659], [4.4226, 4.080518, 8.133122], [4.447304, 4.079786, 15.94199], [0.424602, 0.085566, 1.81752], [0.453165, 0.069816, 9.692931], [0.483979, 0.060452, 17.514494], [2.379749, 2.85063, 1.999332], [2.411137, 2.856816, 9.861584], [2.434663, 2.888308, 17.697526], [1.330693, 1.57562, 4.20067], [1.357607, 1.596176, 12.040131], [1.386867, 1.620675, 19.876213], [3.981963, 1.275343, 3.59075], [4.015702, 1.293518, 11.421393], [4.02501, 1.260376, 19.211049], [1.614201, 4.260539, 4.20561], [1.651061, 4.280482, 12.044025], [1.790974, 4.381168, 19.933051], [4.278885, 3.959021, 3.59234], [4.309156, 3.977824, 11.425286], [4.411899, 3.920497, 19.209509], [5.184732, 5.497947, 5.937844], [5.213598, 5.504184, 13.772487], [3.222215, 2.706335, 5.774092], [3.255626, 2.717184, 13.603834], [3.358039, 2.574017, 21.431494], [-0.046107, 0.012332, -0.071034], [0.030921, 0.0, 7.821806], [0.060435, -0.007416, 15.640326], [2.817921, 2.787, 7.821806], [2.848212, 2.785046, 15.644001], [0.012378, -0.018296, 3.889542], [0.046381, 0.0, 11.732709], [0.070032, 0.010561, 19.551794], [2.803411, 2.771747, 3.894626], [2.833381, 2.787, 11.732709], [2.895772, 2.80665, 19.569052], [2.820652, 5.413591, 1.955981], [2.859475, 5.442491, 9.783184], [2.890664, 5.426155, 17.610767], [5.548503, 2.609692, 1.932166], [5.578827, 2.655491, 9.771331], [0.036294, 2.63618, 17.560161], [2.775218, 0.126074, 5.851193], [2.807288, 0.131509, 13.682234], [0.057202, 2.9089, 5.86176], [0.087936, 2.918509, 13.694087], [0.129453, 2.996373, 21.460895], [1.233725, 1.676803, 23.017371], [1.171914, 1.703846, 30.85993], [1.179684, 1.703061, 38.764518], [4.03357, 1.141373, 24.015336], [3.958914, 1.083154, 31.926089], [3.970097, 1.105642, 39.858539], [3.990359, 1.080801, 0.311385], [1.871633, 4.556426, 22.97702], [1.785152, 4.490846, 30.85993], [1.776837, 4.491575, 38.765886], [4.604163, 3.878776, 23.989694], [4.572152, 3.870154, 31.926089], [4.556789, 3.893919, 39.868826], [4.485663, 3.97586, 0.304638], [0.826761, 0.31599, 25.487576], [0.802555, 0.310074, 33.369618], [0.813151, 0.330848, 41.304787], [2.156839, 3.123875, 25.458681], [2.154511, 3.097074, 33.369618], [2.138783, 3.117647, 41.294475], [1.172976, 1.711598, 27.973278], [1.171914, 1.703846, 35.879306], [1.154973, 1.736188, 43.838754], [3.966552, 1.103128, 26.891864], [3.958914, 1.083154, 34.813146], [3.968556, 1.108879, 42.742162], [1.768614, 4.485896, 27.997425], [1.785152, 4.490846, 35.879306], [1.796415, 4.516732, 43.843908], [4.557899, 3.895694, 26.882958], [4.572152, 3.870154, 34.813146], [4.56337, 3.900326, 42.770558], [5.018426, 5.450235, 21.531449], [4.935343, 5.267173, 29.417723], [4.941511, 5.263926, 37.322835], [5.01729, 5.338923, 45.307599], [3.591645, 2.4814, 29.412811], [3.589555, 2.476926, 37.322835], [3.541429, 2.508346, 45.220142], [0.143729, -0.006477, 23.522517], [0.085033, 0.0, 31.393009], [0.091052, 0.01021, 39.317312], [2.869048, 2.806452, 23.494705], [2.872033, 2.787, 31.393009], [2.864673, 2.796641, 39.312432], [2.810831, 2.803606, -0.048647], [0.086747, 0.006672, 27.446026], [0.085033, 0.0, 35.346226], [0.100726, 0.024227, 43.297108], [2.870178, 2.804104, 27.436337], [2.872033, 2.787, 35.346226], [2.842536, 2.797934, 43.26627], [2.989628, 5.289271, 25.426744], [2.963235, 5.262826, 33.369618], [2.980422, 5.280117, 41.304468], [5.566216, 2.477786, 25.468962], [5.567831, 2.475826, 33.369618], [5.545019, 2.491684, 41.315486], [2.813803, 0.312955, 21.426019], [2.777797, 0.31652, 29.418218], [2.780831, 0.311174, 37.322835], [2.787215, 0.305268, 45.309353], [0.181757, 3.102861, 29.421565], [0.176235, 3.098174, 37.322835], [0.142825, 3.116273, 45.308311]]}}, "run_times": ["r²SCAN relaxation of a strained layer in the DFT code, 4 runs (20 atoms): 25 to 52 s each on 16 vCPUs (AMD EPYC).", "r²SCAN bands and permittivity of a strained layer in the DFT code, 2 runs (20 atoms): 109 to 129 s each on 16 vCPUs (AMD EPYC, Intel Xeon).", "r²SCAN, HSE06, dielectric-dependent hybrid and spin–orbit levels of a strained layer in the DFT code, 2 runs (20 atoms): 179 to 239 s each on 16 vCPUs (AMD EPYC).", "r²SCAN relaxation of the superlattice (120 atoms): 164 s on 16 vCPUs (AMD EPYC)."]}